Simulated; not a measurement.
{"formula": "NH4PbCl3", "space_group": "R3", "property": "spin–orbit splittings at the band edges", "method": {"name": "r²SCAN with spin–orbit coupling", "program": "dft", "known_error": "In our tests on 11 semiconductors with no atom heavier than tellurium, r²SCAN's split-off energies were typically 5% under the measured ones (in Carrier and Wei, arXiv:cond-mat/0403409), while its gaps are usually too narrow, and its spin splittings have had only one test against measurement (Sakano et al., arXiv:1205.3005)."}, "notes": ["The bands, and so the gap, were made self-consistent with spin–orbit coupling, with no atom moved.", "Coordinates of k are in the reciprocal axes of the conventional cell.", "The remaining notes are on the crystal's structure and ground state.", "Without spin–orbit coupling, the gap in r²SCAN of a halide of Tl or Pb is typically about 10% too narrow.", "With spin–orbit coupling a gap in r²SCAN is usually too narrow, so it needn't be nearer the real one than the gap without."], "caution": "Some of these results are doubtful; see the notes after them.", "values": {"r²SCAN_gap_without_the_coupling_eV": 3.11, "r²SCAN_gap_with_the_coupling_eV": 2.06, "valence_top_at": "zone-boundary point k = (0, 0, 1.5)", "conduction_bottom_at": "near k = (0.01, 0, 1.22)", "valence_spin_splitting_meV": 0, "valence_spin_splitting_coefficient_α_eV_Å": 0.07, "conduction_spin_splitting_meV": 890, "conduction_spin_splitting_coefficient_α_eV_Å": 2.8}, "structure": {"cell": {"a": 7.532, "c": 10.759}, "sites": [["N", "3a", 0, 0, 0], ["H", "3a", 0, 0, 0.0951], ["H", "9b", 0.1307, 0.0019, 0.9692], ["Pb", "3a", 0, 0, 0.4353], ["Cl", "9b", 0.0125, 0.4269, 0.9192]], "relaxed_in": "r²SCAN", "starting_structure": "a calculated one from the Open Quantum Materials Database"}, "ground_state": {"method": "r²SCAN", "program": "dft", "energy_above_hull_meV_per_atom": 24, "magnetic_order": "none"}, "notes_on_the_results": {"notes": ["r²SCAN's gap with the coupling, 2.06 eV, is well under HSE06's, 3.51, which can make the spin splittings many times too large.", "Without the coupling, neither edge is a threefold level that lies clear of the other bands, so no split-off energy is given.", "Spins at the valence edge: the band's two branches lie within 1 meV of each other. Near the zone-boundary point k = (0, 0, 1.5) they part by 2αk, with a linear coefficient α of 0.07 eV Å in every direction. The spins mix Rashba's pattern with a radial one. Their component along any one axis makes up at most 36% of their squared length, with each direction of k weighted by its splitting squared. Rashba's pattern makes up 62% of the spins' squared length, with the same weights.", "Spins at the conduction edge: the band's two branches lie 886 meV apart. The edge lies 0.166 Å⁻¹ from the zone-boundary point k = (0, 0, 1.5), where time reversal makes them meet, and 237 meV lower than the band there. Near that point they part by 2αk, with a linear coefficient α of 2.83 eV Å along [0 0 1] and 1.51 across it. The spins point towards the point or away from it, in a radial pattern, one way where k lies along [0 0 1] and the other way where it lies across that. Their component along any one axis makes up at most 66% of their squared length, with each direction of k weighted by its splitting squared. Rashba's pattern makes up 7% of the spins' squared length, with the same weights."]}, "run_times": {"this_property": ["r²SCAN+SOC single point with band energies (9 atoms, 54 k-points, with a search for the band edges over many further k-points): 13 s on 16 vCPUs (AMD EPYC)."]}}